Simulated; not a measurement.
{"formula": "Ag2VF7", "space_group": "C2/c", "property": "electric field gradients and quadrupole couplings", "method": {"name": "r²SCAN", "program": "dft", "known_error": "In our tests on 74 crystals, 83 quadrupole couplings of various elements lay typically 10% from the measured ones, and within 25% four times in five, though small ones can be far off."}, "notes": ["The gradients are for atoms at rest. Vzz is the tensor's principal value of largest size. A coupling is the size of eQVzz/h, for the isotope's tabulated quadrupole moment Q (Stone, IAEA, INDC(NDS)-0833, 2021). A site's number counts its element's sites in the structure's order.", "The remaining notes are on the crystal's structure and ground state.", "r²SCAN puts Cu's and Ag's filled d levels too high, so such a compound's gap is typically 1 to 2 eV too narrow, and can close."], "caution": "Some of these results are doubtful; see the notes after them.", "structure": {"cell": {"a": 11.578, "b": 7.918, "c": 7.914, "beta": 129.83}, "sites": [["Ag", "8f", 0.2009, 0.1248, 0.3415], ["V", "4e", 0, 0.7357, 0.25], ["F", "4e", 0, 0.2479, 0.25], ["F", "8f", 0.1032, 0.0974, 0.9542], ["F", "8f", 0.1044, 0.4192, 0.9598], ["F", "8f", 0.1351, 0.2516, 0.7105]], "relaxed_in": "r²SCAN", "starting_structure": "a calculated one from the Alexandria database"}, "values": {"sites": {"Ag": {"Vzz_1e21_V_per_m2": -8.19, "asymmetry": 0.89}, "V": {"Vzz_1e21_V_per_m2": 1.14, "asymmetry": 0.96, "Vzz_axis": "at 50° to its shortest bond (to F)", "isotope": "51V", "quadrupole_coupling_size_MHz": 1.43, "highest_NQR_line_MHz": 0.276}, "F1": {"Vzz_1e21_V_per_m2": 11.5, "asymmetry": 0.31}, "F2": {"Vzz_1e21_V_per_m2": 6.91, "asymmetry": 0.66}, "F3": {"Vzz_1e21_V_per_m2": 8.11, "asymmetry": 0.13}, "F4": {"Vzz_1e21_V_per_m2": 8.37, "asymmetry": 0.17}}}, "ground_state": {"method": "r²SCAN", "program": "dft", "energy_above_hull_meV_per_atom": 56, "magnetic_order": "none"}, "notes_on_the_results": {"notes": ["By Löwdin's projections, V's d orbitals hold 2.92 electrons, and dxy + dx²−y² − (dxz + dyz)/2 − dz² is +0.04, with z along the axis of Vzz. These counts move charge from anions to cations, so they compare only between sites with like neighbours, and to about 0.03 electron. A positive imbalance makes Vzz more positive, but uneven p orbitals, which aren't counted, often outweigh it.", "Where the asymmetry is near 1, Vzz's sign and axis say little."]}, "run_times": {"this_property": ["r²SCAN single point with electric field gradients (20 atoms, 144 k-points): 10 s on 16 vCPUs (AMD EPYC).", "r²SCAN single point (20 atoms, 144 k-points): 14 s on 16 vCPUs (AMD EPYC).", "Together these used 6.4 vCPU-minutes."]}}